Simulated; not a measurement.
{"formula": "Li15Pd4", "space_group": "I-43d", "property": "dilute substitutional solute", "of": {"solute": "Mn"}, "method": {"name": "r²SCAN supercell, relaxed in a fixed cell and corrected for its strain", "program": "dft", "known_error": "In pure non-magnetic metals, plain r²SCAN missed 22 measured heats of solution by 0.13 eV on average and up to 0.5, 32 changes of volume by 0.6 Å³ and up to 3.8, with transition metals' the worst, and 18 bindings with a vacancy by 0.07 eV and up to 0.2, and all three heats at saturation were 0.3 to 0.7 eV too high; no compound was checked."}, "notes": ["One atom of Mn took the place of one of Li or Pd in a supercell of 76 atoms that repeats every 10.6 Å, and the atoms were relaxed in the fixed cell. Each of three unlike sites was calculated.", "An element's sites are numbered in the order in which the structure lists them."], "values": {"replaces": "Li", "site": ["Li", "12a", 0.375, 0, 0.25], "heat_of_solution_from_its_element_eV": 0.14, "chemical_potential_of_the_replaced_atom_for_that_heat_from_its_element_eV": -0.05, "heat_of_solution_at_saturation_eV": 0.18, "change_of_volume_Å3_per_solute_atom": -1.1, "solute_moment_μB": 4.2}, "structure": {"cell": {"a": 10.6}, "sites": [["Li", "12a", 0.375, 0, 0.25], ["Li", "48e", 0.0398, 0.38, 0.1545], ["Pd", "16c", 0.2049, 0.2049, 0.2049]], "relaxed_in": "r²SCAN", "starting_structure": "a calculated one from the Materials Project"}, "ground_state": {"method": "r²SCAN", "program": "dft", "energy_above_hull_meV_per_atom": 0, "magnetic_order": "none"}, "notes_on_the_results": {"notes": ["Its heat of solution on Li1 is 0.14 eV, counted from antiferromagnetic δ-Mn (space group Im-3m, lower in r²SCAN than its usual form). That is for the growth of the host that favours the solute most, with a chemical potential, counted from the element at 0 K, of −0.05 eV for Li, in equilibrium with solid Li₂Pd from the Materials Project. The heat would be 0.20 eV on Li2 and 1.13 eV on Pd, in the growth that favours each. So those differences needn't be site preferences. The Mn prefers the site of Li1 to that of Pd by 1.16 eV where the host is grown poorest in Li, and the site of Li1 to that of Pd by 0.94 eV where it is poorest in Pd. At saturation the heat on Li1 is 0.18 eV, with chemical potentials, counted from the elements at 0 K, of 0.00 eV for Mn and 0.00 eV for Li, in equilibrium with elemental Mn and solid MnPd from the Materials Project. The higher the heat at saturation, the less dissolves.", "With the Mn on Li1, relaxing moves the nearest atoms: 8 Li by 0.04 Å outwards on average; 4 Pd by 0.14 Å inwards. The Mn stays on the site, and as nearest neighbours has 4 Pd at 2.72 Å and 8 Li at 2.77 to 2.82 Å. By the cell's stress and the host's bulk modulus, each atom of Mn would shrink the crystal by 1.1 Å³, or 7% of a mean atom's volume. The Mn has a moment of 4.24 μB. A real solute's may fluctuate or be screened, which this calculation can't show, and its size and heat depend on it. The cell has a net moment of 4.26 μB, along the solute's.", "On Li2 the Mn would change the volume by +0.4 Å³, has a moment of 4.16 μB, and has 3 Pd at 2.56 to 2.66 Å and 7 Li at 2.72 to 2.94 Å. On Pd it would change the volume by +14.2 Å³, has a moment of 4.48 μB, and has 12 Li at 2.81 to 2.96 Å.", "No site between the atoms was calculated. Each cell was relaxed again after the Mn had been pushed 0.3 Å off its place, so that no symmetry could hold it. That gained no more than 0.02 eV. A lower form may still have been missed. Zero-point motion and the entropy of vibrations are left out."]}, "run_times": {"this_property": ["Choice of a supercell: 3 s on 16 vCPUs (AMD EPYC).", "r²SCAN single point, 9 runs: from 18 s (38 atoms, 256 k-points) to 7.5 min (76 atoms, 128 k-points, spin-polarised) on 16 vCPUs, summing to 28 min.", "r²SCAN relaxation in a fixed cell, 12 runs (76 atoms, 3×3×3 k-mesh): from 19 s (3 steps) to 6.9 min (spin-polarised, 5 steps) on 16 vCPUs, summing to 30 min.", "Together these used 15 vCPU-hours.", "Its runs, timed or not, include those on the perfect crystal, but not any shared ones behind its elements' energies and its competing phases."]}}